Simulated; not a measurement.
{"formula": "Mg2IrCu", "space_group": "P4/mmm", "property": "plasma frequency and Fermi velocity", "method": {"name": "r²SCAN", "program": "The DFT code and BoltzTraP2 26.3.1", "known_error": "In our tests on 28 metals, its plasma frequencies missed the measured ones by 13% in the median and were mostly too high, most of all in the magnets Fe and FeSn, at 1.7 and 2.6 times the measured."}, "notes": ["BoltzTraP2 interpolated the bands from 756 irreducible k-points. The sums over the Fermi surface are at 300 K, without spin–orbit coupling. The plasma frequency is Drude's, unscreened. All electrons are taken to have one mean free path λ, which isn't calculated. Correlations that make electrons heavier are left out."], "structure": {"cell": {"a": 4.342, "c": 3.143}, "sites": [["Mg", "2e", 0, 0.5, 0.5], ["Ir", "1a", 0, 0, 0], ["Cu", "1c", 0.5, 0.5, 0]], "relaxed_in": "r²SCAN", "starting_structure": "a calculated one from the Alexandria database"}, "values": {"plasma_frequency_eV": 6.25, "rms_fermi_velocity_1e5_m_per_s": 8.5, "resistivity_times_mean_free_path_1e-16_ohm_m2": 11.1, "lowest_plasma_frequency_eV": 3.67, "highest_plasma_frequency_eV": 7.2, "resistivity_times_mean_free_path_along_best_axis_1e-16_ohm_m2": 8.43, "resistivity_times_mean_free_path_along_worst_axis_1e-16_ohm_m2": 30.1}, "ground_state": {"method": "r²SCAN", "program": "dft", "energy_above_hull_meV_per_atom": 32, "magnetic_order": "none"}, "notes_on_the_results": {"notes": ["The plasma frequency is 7.20 eV in the ab plane and 3.67 along c, with a root mean square of 6.25. On their own k-mesh, these sums have 0.31 states per eV and atom at the Fermi level.", "The resistivity times λ is 8.43 × 10⁻¹⁶ Ω m² in the ab plane and 30.1 along c, with a harmonic mean of 11.1."]}, "run_times": {"this_property": ["r²SCAN single point with band energies, 5 runs (4 atoms, 784 k-points): from 5 s (bands at 135 k-points) to 16 s (bands at 756 k-points) on 4 vCPUs, summing to 47 s.", "BoltzTraP2, band interpolation and Boltzmann transport, 3 runs (4 atoms, 3 bands): from 10 s (135 irreducible k-points) to 13 s (756 irreducible k-points) on 4 vCPUs (AMD EPYC), summing to 33 s.", "Together these used 5.3 vCPU-minutes."]}}